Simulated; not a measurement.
{"formula": "CoC2N4H2", "space_group": "Pnnm", "property": "Bader charges", "method": {"name": "r²SCAN, with Bader's analysis of the density", "program": "our DFT code", "known_error": "In our tests on over 100 crystals, our DFT code's and VASP's mean charges of an element differed by 0.01 e in the median, and by about 0.3 e at most, in perchlorates, where our DFT code's match a calculation with all the electrons."}, "notes": ["Sites are numbered by element in the order of the structure's list, and are given only where an element's atoms differ by 0.05 e or more.", "A Bader charge is not an oxidation state: in a salt it's usually smaller, and in an alloy it also counts how the atoms share the space.", "Our own script averages the atoms' charges, and gives any maximum of the density on a bond between two like atoms of a non-metal or metalloid to those atoms.", "The remaining notes are on the crystal's structure and ground state.", "r²SCAN can choose the wrong magnetic order, or give one to a crystal that really has none."], "caution": "The crystal's structure or ground state is in some doubt; see the notes after the results.", "structure": {"cell": {"a": 6.581, "b": 8.629, "c": 3.261}, "sites": [["Co", "2a", 0, 0, 0], ["C", "4g", 0.1692, 0.3457, 0], ["N", "4g", 0.0766, 0.2299, 0], ["N", "4g", 0.2823, 0.469, 0], ["H", "4g", 0.1994, 0.5688, 0]], "relaxed_in": "r²SCAN", "starting_structure": "a calculated one from the Materials Project"}, "values": {"mean_charges_e": {"Co": 1.37, "C": 1.71, "N": -1.42, "H": 0.44}, "charges_of_unlike_sites_e": {"N1": -1.46, "N2": -1.39}, "mean_basin_volumes_Å3": {"Co": 9.4, "C": 7.0, "N": 15.6, "H": 3.4}}, "ground_state": {"method": "r²SCAN", "program": "our DFT code", "energy_above_hull_meV_per_atom": 173, "magnetic_order": "ferromagnetic"}, "notes_on_the_results": {"notes": ["The remaining notes are on the crystal's structure and ground state.", "Without a U, the gap in r²SCAN of a compound with moments on an open d shell can be several times too narrow."]}, "run_times": {"this_property": ["Our DFT code, r²SCAN single point with Bader charges (18 atoms, 384 k-points, spin-polarised): 29 s on 16 vCPUs (AMD EPYC)."]}}